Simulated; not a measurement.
{"formula": "Rb3Pr2HoTe6", "space_group": "C2/m", "property": "refractive index and optical absorption", "method": {"name": "r²SCAN+rVV10 by independent particles, moved to HSE06's gap, without excitons, local fields, phonons or spin–orbit coupling", "program": "our DFT code", "known_error": "We have no test with 4f electrons held in the core, and in our tests on 54 other crystals with direct gaps over 1.2 eV, it missed the refractive index measured below the gap by 3% on average."}, "notes": ["If p, d or f levels of Te form a band edge, spin–orbit coupling mixes them, which can brighten a weak or forbidden transition, though not one that parity forbids. The 4f electrons of Pr and Ho are held in the core, so every transition from or to them is missing, and the real crystal can absorb light below these onsets.", "Spin–orbit coupling, which is left out, may lower the onsets.", "The onsets share the error of HSE06's gap. In our tests on six semiconductors with 4f electrons in the core, HSE06's gap was narrower than the measured one, mostly an edge of absorption, by 0.35 eV on average and by up to 0.6.", "Coordinates of k are in the reciprocal axes of the conventional cell.", "The remaining notes are on the crystal's structure and ground state.", "Pr and Ho are calculated as trivalent, with their 4f electrons held in the core, so those moments and levels are left out. Their PAW files are pslibrary's, regenerated with an added f projector that was set by agreement with VASP.", "The ground state leaves out spin–orbit coupling, which may narrow its gap.", "The gap in r²SCAN+rVV10 is typically 20 to 30% too narrow, by our tests."], "structure": {"cell": {"a": 7.935, "b": 13.746, "c": 8.851, "beta": 107.41}, "sites": [["Rb", "2a", 0, 0, 0], ["Rb", "4g", 0, 0.3299, 0], ["Pr", "4h", 0, 0.1662, 0.5], ["Ho", "2d", 0, 0.5, 0.5], ["Te", "4i", 0.2466, 0, 0.7075], ["Te", "8j", 0.23, 0.3385, 0.706]], "relaxed_in": "r²SCAN+rVV10", "starting_structure": "a calculated one from the Alexandria database"}, "values": {"refractive_index_at_long_wavelengths": 2.48, "electronic_permittivity": 6.14, "refractive_index_at_589_nm": 2.8, "refractive_index_at_589_nm_by_polarisation": {"perpendicular to the ab plane": 2.59, "along b": 2.9, "along a": 2.9}, "birefringence_at_long_wavelengths": 0.168, "birefringence_at_589_nm": 0.315, "abbe_number": null, "onset_of_direct_absorption_at_1_per_μm_eV": 2.69, "onset_above_band_gap_eV": 0.76, "onset_of_direct_absorption_at_10_per_μm_eV": 2.8, "direct_absorption_at_589_nm_per_μm": 0, "efficiency_of_an_ideal_solar_cell_0.5_μm_thick_by_direct_absorption_percent": 6.3}, "ground_state": {"method": "r²SCAN+rVV10", "program": "our DFT code", "energy_above_hull_meV_per_atom": 4, "magnetic_order_without_4f_moments": "none"}, "notes_on_the_results": {"notes": ["Every transition is moved up by 0.41 eV, which makes the least direct gap 2.49 eV, as in HSE06. The band gap in HSE06 is 1.92 eV, and without phonons nothing is absorbed between the two.", "The transition across r²SCAN+rVV10's least direct gap, at a point near k = (0, 0.89, 0), is forbidden or nearly so: its Kane energy 2|p|²/m is under 0.01 eV. The first transition at that point whose mean Kane energy is 1 eV or more lies 0.30 eV higher.", "The polarisations' onsets lie close together: their spread, from where one reaches 1 per μm to where all do, is 0.08 eV.", "Up to 9 eV, the mean ε₂, smoothed by 0.1 eV, has peaks of 11 at 3.1 eV and 8.8 at 5.2 eV.", "The mean index rises by 0.4569 from 656 to 486 nm, for an Abbe number of 3.9, which doesn't count, since the crystal absorbs at or near those wavelengths.", "Sunlight (AM1.5G) offers 16.4 mA/cm² above the band gap of 1.92 eV, of which a film 500 nm thick on a mirror, with no reflection at its front, absorbs 4.3 by direct transitions. With only the radiative loss of a perfect absorber with that gap, a film's efficiency would be 6.3%. With so indirect a gap a real film also absorbs with a phonon's help, as silicon does, and could be far more efficient."]}, "run_times": {"this_property": ["Our DFT code, HSE06 single point with band energies (12 atoms, 3×3×3 k-mesh, bands at 8 k-points): 5.3 min on 16 vCPUs (Intel Xeon).", "Our DFT code, r²SCAN+rVV10 single point with independent-particle optics (12 atoms, 36 k-points, 171 bands, k·p interpolation between the k-points): 3.9 min on 4 vCPUs (Intel Xeon).", "Our DFT code, r²SCAN+rVV10 single point with independent-particle optics (12 atoms, 36 k-points, 1 k-point for the optics, 41 empty bands): 2.0 min on 4 vCPUs (Intel Xeon).", "Together these used 1.8 vCPU-hours."]}}